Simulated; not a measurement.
{"formula": "Rb3PrO3", "space_group": "Imma", "property": "relaxed structure and formation energy", "method": {"name": "r²SCAN", "program": "our DFT code", "known_error": "On compounds of trivalent lanthanides with 4f in the core in our tests, it missed measured volumes by 1.5% and five formation enthalpies by 0.1 eV per atom on average. Its competing phases and elements may have used any of our builds. Put on one zero, their energies agreed within 0.13 meV per atom in nine of ten, but about one magnetic run in fifty ended in another state."}, "notes": ["A learned potential took the relaxation's first steps, and DFT finished it. No distortion of lower symmetry was looked for, except any that an order of spins or orbitals brings, so the crystal may be unstable against one.", "The hull is built from a list of measured and predicted phases of these elements, in the same method. Most of those were relaxed by a learned potential and then loosely by DFT, which in a few left the potential's cell as it was.", "A label such as Rb1 counts that element's sites, in the structure's order.", "The formation energy is relative to bcc Rb, double hcp Pr and O₂ molecules.", "Pr is calculated as trivalent, with its 4f electrons held in the core, so their moment and levels are left out. Its PAW file is pslibrary's, regenerated with an added f projector that was set by agreement with VASP.", "Holding 4f in the core leaves false steps in formation energy from one lanthanide to the next. In our tests against measurement, and relative to La₂O₃, the sesquioxides in plain r²SCAN are bound too weakly by 0.4 eV for each Pr, 0.25 for Nd and 0.1 for Sm, and too strongly by up to 0.1 for Tb to Er and 0.2 for Tm. Gd's and Lu's, with 4f in the valence, are 0.15 and 0.2 too weak on that scale. The steps are smaller in alloys. The energy above the hull mostly cancels these steps. A frozen 4f shell overstates the lanthanides' contraction. In our r²SCAN tests against measured cells, insulators' volumes were typically 2% too large with Pr or Nd and 1 to 2% too small with Dy to Tm, against 0.5% too large with Y, La or Lu. Pr's filled 4f level can really lie above the anions' bands, and narrow the gap greatly. Pr₂O₃'s measured optical gap is 3.9 eV (quoted by Boust et al., arXiv:2110.00400), while in our test HSE06 gave 5.3 with Pr's 4f shell frozen.", "The gap in r²SCAN is typically 20 to 30% too narrow, by our tests."], "values": {"formation_energy_eV_per_atom": -1.989, "energy_above_hull_meV_per_atom": 33, "band_gap_eV": 1.65, "gap_is_direct": true, "least_direct_gap_eV": 1.65, "density_g_per_cm3": 4.45, "volume_Å3_per_atom": 23.72, "magnetic_order_without_4f_moments": "none", "dimensions_of_bonding": 3, "is_polar": false, "nearest_neighbours_Å": {"Pr–O": 2.25, "Rb–O": 2.72}, "neighbours": {"Rb1": "5 O (1 at 2.85 and 4 at 2.99 Å) [distorted RbO₅ square pyramid]", "Rb2": "4 O (2 at 2.72 and 2 at 2.95 Å) [RbO₄, with angles of 78, 94, 100 and 178°]", "Pr": "5 O (1 at 2.25 and 4 at 2.43 Å) [PrO₅ square pyramid]", "O1": "1 Pr at 2.25 Å and 5 Rb (4 at 2.72 and 1 at 2.85 Å)", "O2": "2 Pr at 2.43 Å (99° apart) and 4 Rb (2 at 2.95 and 2 at 2.99 Å)"}, "shortest_distances_of_other_pairs_Å": {"Rb–Rb": 3.5, "Rb–Pr": 3.68, "Pr–Pr": 3.71}, "lowest_mixture_of_other_formulas": [{"formula": "RbPrO2", "space_group": "R-3m", "share_of_atoms": 0.571, "formation_energy_eV_per_atom": -2.744, "structure_is_from": "the Materials Project"}, {"formula": "Rb2O", "space_group": "Fm-3m", "share_of_atoms": 0.429, "formation_energy_eV_per_atom": -1.059, "structure_is_from": "the Materials Project"}], "energy_above_that_mixture_meV_per_atom": 33}, "structure": {"cell": {"a": 7.211, "b": 7.872, "c": 11.699}, "sites": [["Rb", "4e", 0, 0.25, 0.2224], ["Rb", "8f", 0.2571, 0, 0], ["Pr", "4e", 0, 0.25, 0.7866], ["O", "4e", 0, 0.25, 0.9789], ["O", "8g", 0.25, 0.5507, 0.25]], "relaxed_in": "r²SCAN", "before_relaxation": {"source": "a calculated one from the Alexandria database", "space_group": "Imma", "cell": {"a": 7.259, "b": 7.959, "c": 11.879}, "sites": [["Rb", "4e", 0, 0.25, 0.2212], ["Rb", "8f", 0.2558, 0, 0], ["Pr", "4e", 0, 0.25, 0.7866], ["O", "4e", 0, 0.25, 0.9769], ["O", "8g", 0.25, 0.5527, 0.25]]}}, "notes_on_the_results": {"notes": ["Through its 5 O, Pr shares edges with 2 Pr. That count leaves out Rb.", "Learned potentials relaxed some other structures of this formula and put them higher, and DFT didn't calculate them, so one may still be lower. The nearest are in space groups P2_1/c and C2/m, and are estimated to lie about 30 and 55 meV per atom higher.", "The relaxed crystal is itself among the listed phases, one from Alexandria.", "No moments survive from a start with parallel spins.", "The band gap is direct, at Γ. The valence bands are as high at the zone-boundary point k = (0, 0, 1), to within 0.01 eV. Here k is in the reciprocal axes of the conventional cell."]}, "run_times": {"relaxation_and_ground_state": ["The learned potential PET-OMat, first guess at the structure, which DFT may not use (14 atoms): 8 s on 4 vCPUs (Intel Xeon).", "Our DFT code, r²SCAN single point, 2 runs (14 atoms): 9 s (32 k-points, spin-polarised) and 20 s (5×5×5 k-mesh) on 4 vCPUs.", "Our DFT code, r²SCAN relaxation (14 atoms, 32 k-points, 5 steps): 22 s on 4 vCPUs (Intel Xeon 6975P-C).", "Our DFT code, r²SCAN single point with band energies, 2 runs (14 atoms, 32 k-points): 14 s (bands at 9 k-points) and 25 s (bands at 58 k-points) on 4 vCPUs (Intel Xeon).", "Together these used 6.5 vCPU-minutes."]}}